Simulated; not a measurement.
{"series": "Core levels after a step on amorphous SiO₂ with 4.1 OH per nm²: first MMe₃ binds at O–H and loses Me as CH₄; and in this step the grafted group loses Me as CH₄ to another O–H", "what_changes": "the central atom M", "about": "These values are gathered from the members' own records, and the series may have further members that aren't given here. A pair of members is compared in the methods that have both. The methods disagree on it if two put it in opposite orders, each by more than any stated margin, and it's otherwise too close to tell if one is within that margin. Signs are counted likewise. A percentage is null where the mean size is within the margin. Agreement between methods doesn't show that they're right.", "quantities": [{"quantity": "C 1s binding energy from the clean face's vacuum level, in eV", "methods_and_checks": ["Plane-wave PAW DFT in VASP 6.6.1, as the difference of total energies with and without a core hole, corrected on a surface for the hole's periodic images. Each functional takes the same structure, which r²SCAN+rVV10 in our DFT code relaxed, mostly from a learned potential's proposal. Each element's binding energies are tied to one measured line, so the functionals' agreement on their size shows little, and it's their changes between members that test them. The runs have a frozen core, and on our test molecules r²SCAN's 2p shifts of Al, Si, P and S were on average 6 to 7% larger than all-electron PySCF's, by up to 0.6 eV, and some metals' were off by as large a share or more. A small shift whose initial- and final-state parts nearly cancel can be off by a larger one. A member with unlike atoms of an element gives the sort that its note names. Unless the quantity names an element, that atom can be of another element from one member to the next, as the one that binds comes first. Outside metals each face has its own zero, its vacuum level, so a change of binding energy between faces includes that of their potentials, and spectra wouldn't show it as it stands. Members can differ in their site and coverage, and their own records have the known errors."], "members": [{"member": "Al", "note": "1s of C in CH3Al, bonded to 3 H and Al; its sort is unchecked against measurements", "r²SCAN": 290.13, "HSE06": 290.19, "PBEsol": 290.22}, {"member": "Ga", "note": "1s of C in CH3Ga, bonded to 3 H and Ga; its sort is unchecked against measurements", "r²SCAN": 290.37, "HSE06": 290.4, "PBEsol": 290.41}, {"member": "In", "note": "1s of C in CH3In, bonded to 3 H and In; its sort is unchecked against measurements", "r²SCAN": 290.49, "HSE06": 290.57, "PBEsol": 290.59}], "agreement": {"margin": 0.1, "all methods": {"on_each_member's_sign": {"agree": 3, "disagree": 0}, "on_each_pair's_order": {"agree": 3, "disagree": 0}}, "HSE06 against r²SCAN": {"on_each_member's_sign": {"agree": 3, "disagree": 0}, "on_each_pair's_order": {"agree": 3, "disagree": 0}, "mean_difference": 0.0567, "mean_absolute_difference_as_percent_of_the_mean_size": 0.0, "mean_absolute_difference_in_changes_between_members_as_percent_of_their_mean_size": 13.9}, "PBEsol against r²SCAN": {"on_each_member's_sign": {"agree": 3, "disagree": 0}, "on_each_pair's_order": {"agree": 3, "disagree": 0}, "mean_difference": 0.0767, "mean_absolute_difference_as_percent_of_the_mean_size": 0.0, "mean_absolute_difference_in_changes_between_members_as_percent_of_their_mean_size": 16.7}}}, {"quantity": "shift from the substrate's own line, of a surface atom that the species has changed, in eV", "methods_and_checks": ["Plane-wave PAW DFT in VASP 6.6.1, as the difference of total energies with and without a core hole, corrected on a surface for the hole's periodic images. Each functional takes the same structure, which r²SCAN+rVV10 in our DFT code relaxed, mostly from a learned potential's proposal. Each element's binding energies are tied to one measured line, so the functionals' agreement on their size shows little, and it's their changes between members that test them. The runs have a frozen core, and on our test molecules r²SCAN's 2p shifts of Al, Si, P and S were on average 6 to 7% larger than all-electron PySCF's, by up to 0.6 eV, and some metals' were off by as large a share or more. A small shift whose initial- and final-state parts nearly cancel can be off by a larger one. A member with unlike atoms of an element gives the sort that its note names. Unless the quantity names an element, that atom can be of another element from one member to the next, as the one that binds comes first. Outside metals each face has its own zero, its vacuum level, so a change of binding energy between faces includes that of their potentials, and spectra wouldn't show it as it stands. Members can differ in their site and coverage, and their own records have the known errors."], "members": [{"member": "Al", "note": "1s of surface O bonded to Si, and to Al of the species; its sort is unchecked against measurements", "r²SCAN": -0.51, "HSE06": -0.5, "PBEsol": -0.43}, {"member": "Ga", "note": "1s of surface O bonded to Si, and to Ga of the species; its sort is unchecked against measurements", "r²SCAN": -1.16, "HSE06": -1.16, "PBEsol": -1.07}, {"member": "In", "note": "1s of surface O bonded to Si, and to In of the species; its sort is unchecked against measurements", "r²SCAN": -1.51, "HSE06": -1.49, "PBEsol": -1.39}], "agreement": {"margin": 0.1, "all methods": {"on_each_member's_sign": {"agree": 3, "disagree": 0}, "on_each_pair's_order": {"agree": 3, "disagree": 0}}, "HSE06 against r²SCAN": {"on_each_member's_sign": {"agree": 3, "disagree": 0}, "on_each_pair's_order": {"agree": 3, "disagree": 0}, "mean_difference": 0.01, "mean_absolute_difference_as_percent_of_the_mean_size": 0.9, "mean_absolute_difference_in_changes_between_members_as_percent_of_their_mean_size": 2.0}, "PBEsol against r²SCAN": {"on_each_member's_sign": {"agree": 3, "disagree": 0}, "on_each_pair's_order": {"agree": 3, "disagree": 0}, "mean_difference": 0.0967, "mean_absolute_difference_as_percent_of_the_mean_size": 9.1, "mean_absolute_difference_in_changes_between_members_as_percent_of_their_mean_size": 4.0}}}]}